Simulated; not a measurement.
{"formula": "YBO2Se", "space_group": "Cmc2_1", "property": "second-order optical susceptibility", "method": {"name": "r²SCAN perturbation theory to third order, for the electrons at low frequency with the ions held", "program": "The DFT code, with our own scripts for the figures over directions", "known_error": "In our tests on 17 crystals with gaps over 1.5 eV in r²SCAN, a main entry was typically 15% from the one measured with infrared light and at worst 3 times it, in NaNO₂, and small entries were far rougher."}, "notes": ["The response has local fields but no excitons, and keeps r²SCAN's own gap, which is about 2.8 eV on its k-mesh, though a mesh can miss the band edges.", "d is half of χ⁽²⁾, in Voigt's notation with x, y and z along a, b and c. Symmetry, and Kleinman's at low frequency, gives the entries that aren't listed, and all change sign in the inverted crystal.", "A powder's d is Kurtz and Perry's root mean square over orientations, which ignores phase matching. The largest d is a size, without its sign.", "Miller's ratio is the powder's d over the cube of the mean linear susceptibility.", "The remaining notes are on the crystal's structure and ground state.", "The gap in r²SCAN is typically 20 to 30% too narrow, by our tests."], "values": {"powder_d_pm_per_V": 0.87, "largest_d_with_pump_and_harmonic_polarised_alike_pm_per_V": 1.03, "light_polarised_for_that_d": "at θ = 59° from z and φ = 0° from x", "d_pm_per_V": {"d31": 1.01, "d33": -0.87, "d32": 0.82}, "refractive_indices_for_light_polarised": {"along a": 2.174, "along b": 1.799, "along c": 1.959}, "miller_ratio_pm_per_V": 0.034}, "structure": {"cell": {"a": 5.635, "b": 16.49, "c": 4.18}, "sites": [["Y", "4a", 0, 0.1805, 0], ["B", "4a", 0, 0.0403, 0.4118], ["O", "4a", 0, 0.0315, 0.0808], ["O", "4a", 0, 0.116, 0.5155], ["Se", "4a", 0, 0.31, 0.5076]], "relaxed_in": "r²SCAN", "starting_structure": "a calculated one from the Open Quantum Materials Database"}, "ground_state": {"method": "r²SCAN", "program": "dft", "energy_above_hull_meV_per_atom": 0, "magnetic_order": "none"}, "run_times": {"this_property": ["r²SCAN DFPT Raman tensors and χ⁽²⁾ with their ground state (10 atoms, 36 k-points, 252-point k-mesh for the density and further k-points of its own for the field's response): 1.7 min on 16 vCPUs (AMD EPYC)."]}}